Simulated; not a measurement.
{"formula": "Ba3FeSn2O9", "space_group": "P-3m1", "property": "magnetocrystalline anisotropy and orbital moments", "method": {"name": "r²SCAN with spin–orbit coupling, by second variation with a local stand-in for r²SCAN's exchange–correlation kernel in the spins' response", "program": "dft", "known_error": "On 20 ferromagnetic metals in our tests, given their measured structures and orders, it had the measured easy direction for 15 and the anisotropy constant within a factor of two for 10, but another order can reverse its sign."}, "notes": ["The finest k-mesh has 1,944 points, with 118 empty bands and a smearing of 0.1 eV.", "An element's sites are numbered as they come in the structure.", "The remaining notes are on the crystal's structure and ground state.", "r²SCAN+U can choose the wrong magnetic order, or give one to a crystal that really has none."], "caution": "The crystal's structure or ground state is in some doubt; see the notes after the results.", "values": {"anisotropy_constant_MJ_per_m3": null}, "structure": {"cell": {"a": 5.766, "c": 7.081}, "sites": [["Ba", "1a", 0, 0, 0], ["Ba", "2d", "1/3", "2/3", 0.3383], ["Fe", "1b", 0, 0, 0.5], ["Sn", "2d", "1/3", "2/3", 0.8301], ["O", "3e", 0.5, 0, 0], ["O", "6i", 0.1632, 0.8368, 0.6615]], "relaxed_in": "r²SCAN+U (U = 2.5 eV on Fe)", "starting_structure": "a calculated one from the Alexandria database"}, "ground_state": {"method": "r²SCAN+U", "program": "dft", "energy_above_hull_meV_per_atom": 43, "magnetic_order": "ferromagnetic"}, "notes_on_the_results": {"notes": ["None of the figures below is given as a value, since it is an oxide or a halide that comes out as a metal, which is often false and then spoils the anisotropy.", "Spin–orbit coupling is added to the collinear state by second variation. In r²SCAN the spin moments within atomic spheres are Fe 3.39, O2 0.04 μB. This calculation leaves out the U, so its moments and gap differ from the ground state's. The net spin moment gives μ₀M = 0.23 T.", "The easy axis comes out as c. Spins at right angles to it, along a, cost 0.0051 meV per magnetic atom more, so K = 0.0040 MJ/m³, to within about 0.0014 from the k-points and their smearing.", "Orbital moments within atomic spheres, in second variation, with the spins along c and then along a, and positive where parallel to the atom's spin: Fe 0.010 and 0.010 μB.", "The remaining notes are on the crystal's structure and ground state.", "The Fe ions lie on a symmetry axis and, by a rough count from the net moment, may have their d level partly filled, and no run started from a Jahn–Teller distortion that alternates from ion to ion. So r²SCAN+U could have missed a gap that needs such a distortion, or an order of the orbitals or charges.", "The ground state's Fermi level lies about 0.5 eV below a gap of about 1.7 eV, with 1 hole between them for every 15 atoms.", "The crystal comes out as a metal with its U, which suits insulators: a U favours moments, and an order of charges or orbitals that would open a gap can be missed."]}, "run_times": {"this_property": ["r²SCAN single point with force-theorem magnetic anisotropy, 2 runs (15 atoms, 243 k-points, spin-polarised): 32 s and 89 s (1,944-point k-mesh for the non-self-consistent bands) on 16 vCPUs (AMD EPYC).", "pymatgen, Ewald sums of magnetic dipoles: 1 s on 4 vCPUs (Intel Xeon).", "Together these used 32 vCPU-minutes."]}}